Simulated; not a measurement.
{"formula": "Zn2Sn2AsP3", "space_group": "C2", "property": "point defect", "of": {"defect": "Al on Sn's site"}, "method": {"name": "r²SCAN supercell at one k-point, searched from several starting structures in PBEsol, corrected for its size, and set against HSE06's band edges", "program": "VASP 6.6.1, with our DFT code for the band edges and the permittivity, and pydefect 0.10.1 for the correction", "known_error": "Twenty-four acceptors' levels were 0.26 eV from measured ones on average, and mostly too deep; formation energies were 0.5 eV off for Schottky and Frenkel pairs, nearly all in halides, and a like calculation of neutral oxygen vacancies was 0.8 eV off."}, "notes": ["Charges from +1 to −1 were calculated, in a supercell of 48 atoms whose images lie 10.7 Å apart. There, at one mean-value k-point, away from Γ, VASP relaxed seven defect structures with PBEsol, and then, with r²SCAN, the best at each charge that the defect held. A relaxation stops, often at its first step in the second functional, once it is predicted to gain under 4 meV more in the first or 8 meV in the second, and that gain is counted. One that runs out of steps may have up to 50 meV left. The size correction (after Kumagai and Oba) uses a static permittivity of 13.2 to 13.7 by axis.", "Only the nearest neighbours are listed, so longer bonds may be left out."], "structure": {"cell": {"a": 12.781, "b": 5.695, "c": 5.71, "beta": 116.55}, "sites": [["Zn", "4c", 0.1293, 0, 0.8695], ["Sn", "4c", 0.1256, 0.512, 0.379], ["As", "2a", 0, 0.229, 0], ["P", "2b", 0, 0.7797, 0.5], ["P", "4c", 0.2501, 0.2582, 0.7693]], "relaxed_in": "r²SCAN", "starting_structure": "a calculated one from the Open Quantum Materials Database"}, "values": {"host_band_gap_eV": 1.39, "stable_charges": [0, -1], "transition_levels": [{"charges": "0/-1", "above_valence_band_eV": 0.02, "below_conduction_band_eV": 1.37, "kind": "shallow acceptor"}], "formation_energy_with_fermi_level_at_valence_band_top_eV": {"0": 0.73, "-1": 0.75}, "formation_energy_with_fermi_level_in_mid_gap_eV": 0.06, "growth_for_these_energies": {"favours_the_defect": "most", "chemical_potentials_from_elements_at_0_K_eV": {"Al": -1.09, "Sn": -0.1}, "in_equilibrium_with": ["solid ZnSnP₂ from the Materials Project", "solid AlP from the Materials Project", "solid ZnP₂ from the Materials Project", "solid Zn₃P₂ from the Materials Project"]}}, "ground_state": {"method": "r²SCAN", "program": "our DFT code", "energy_above_hull_meV_per_atom": 3, "magnetic_order": "none"}, "notes_on_the_results": {"notes": ["Aligned by the mean electrostatic potential, HSE06's valence-band top lies 0.24 eV below r²SCAN's, and its conduction-band bottom 0.16 eV above r²SCAN's, whose gap is 0.99 eV with the supercell's settings. These values leave out spin–orbit coupling, which narrows the ground state's gap by 0.04 eV. Unless it is said below, a deep level stays put while those edges move, so its depth changes by that edge's shift.", "The level (0/−1) is shallow: no deeper state of its hole was found by a search that began in PBEsol, and a hydrogen-like model with a calculated band mass of 0.31 free-electron masses binds it by roughly 0.023 eV.", "At a charge of −1, it has 3 P at 2.38 Å and 1 As at 2.46 Å, where Sn had 3 P at 2.53 Å and 1 As at 2.60 Å.", "These energies put the crystal 3 meV per atom above its competing phases of other formulas, which is within the functional's error, so it is taken as level with them, which narrows the chemical potentials' range or fixes them.", "With the Fermi level less than 0.64 eV below the conduction-band bottom its energy is below zero, so it would form until it had pushed the Fermi level back.", "The remaining notes are on the crystal's structure and ground state.", "At its size, the gap in r²SCAN is typically 20 to 40% too narrow, by our tests, and can be under half the real one."]}, "run_times": {"this_property": ["Our DFT code, r²SCAN single point (8 atoms, 48 k-points): 13 s on 4 vCPUs (Intel Xeon Platinum 8488C).", "Our DFT code, HSE06 single point with band energies (8 atoms, 75 k-points, bands at 3 k-points): 86 s on 16 vCPUs (Intel Xeon).", "Our DFT code, r²SCAN single point with band energies (8 atoms, 5×5×5 k-mesh, bands at 4 k-points): 14 s on 4 vCPUs (Intel Xeon).", "Our DFT code, r²SCAN DFPT Γ-point phonons, permittivity and Born charges with their ground state (8 atoms, 128 k-points, 9×9×9 k-mesh for the density and further k-points of its own for the field's response): 2.2 min on 16 vCPUs (AMD EPYC).", "pydefect, finite-size charge corrections, 6 runs: 2 to 3 s each on 4 vCPUs (AMD EPYC), summing to 13 s.", "Its runs, timed or not, include those on the perfect crystal, and any on an element, but not those behind its hull of competing phases."]}}